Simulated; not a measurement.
{"formula": "EuRh2P2", "space_group": "I4/mmm", "property": "magnetic ordering temperature, exchange couplings and magnons", "method": {"name": "r²SCAN+U (U = 5.4 eV on Eu) linear response, with a classical Monte Carlo", "program": "The DFT code and UppASD 6.0.2", "known_error": "In our tests on seven compounds of Eu that r²SCAN makes ferromagnetic metals, its model ordered at 0.6 to 4.4 times the measured temperature, and found a lower order than ferromagnetism in the six that are really antiferromagnets."}, "notes": ["These values belong to the calculated collinear order, which may well not be the real one, and another order would have others.", "The spins are turned slightly, with all the electrons free to relax, and the energy is mapped on E = −Σ J e·e over pairs of unit vectors, so a positive J favours parallel spins.", "The response is on a k-mesh of 576 points, with 112 empty bands and a smearing of 0.1 eV.", "The model leaves out anisotropy, which can hold a collinear order against a small gain.", "The Curie–Weiss temperature is much rougher than an ordering temperature, and can have the wrong sign where couplings compete.", "A coupling's neighbours are the number of such pairs that an atom of its first site has, on average.", "The remaining notes are on the crystal's structure and ground state.", "A real form can lie above another if it is made at high pressure or temperature. DFT can also misrank two forms, as r²SCAN puts rutile above anatase, and hcp Co above bcc.", "r²SCAN can make the volume of a compound of divalent Eu 5% too small.", "r²SCAN puts europium's filled 4f states too high, which often closes a gap.", "r²SCAN can choose the wrong magnetic order in a metal."], "caution": "Some of these results are doubtful; see the notes after them.", "structure": {"cell": {"a": 4.014, "c": 9.911}, "sites": [["Eu", "2a", 0, 0, 0], ["Rh", "4d", 0, 0.5, 0.25], ["P", "4e", 0, 0, 0.3846]], "relaxed_in": "r²SCAN", "starting_structure": "a calculated one from the Materials Project"}, "values": {"neel_temperature_K": null, "mean_field_temperature_K": null, "curie_weiss_temperature_K": -35, "model_keeps_the_order": false, "magnon_bandwidth_meV": null, "mean_spins_with_what_they_induce_μB": {"Eu": 6.92}, "chief_couplings": [{"pair": "Eu–Eu", "distance_Å": 4.01, "neighbours": 4, "spins": "parallel", "J_meV": 0.58}, {"pair": "Eu–Eu", "distance_Å": 5.68, "neighbours": 4, "spins": "parallel", "J_meV": -1.24}, {"pair": "Eu–Eu", "distance_Å": 5.71, "neighbours": 8, "spins": "opposed", "J_meV": -0.87}, {"pair": "Eu–Eu", "distance_Å": 8.03, "neighbours": 4, "spins": "parallel", "J_meV": -0.17}, {"pair": "Eu–Eu", "distance_Å": 8.05, "neighbours": 16, "spins": "opposed", "J_meV": 0.07}, {"pair": "Eu–Eu", "distance_Å": 9.91, "neighbours": 2, "spins": "parallel", "J_meV": 0.25}, {"pair": "Eu–Eu", "distance_Å": 12.04, "neighbours": 4, "spins": "parallel", "J_meV": -0.13}]}, "measured": ["The measured magnetic order is antiferromagnetic, on a polycrystal, at low temperature (quoted by Schmitz and Müller-Hartmann, arXiv:0804.3905, 2008).", "The measured Néel temperature is 50 K, on a polycrystal (quoted by Schmitz and Müller-Hartmann, arXiv:0804.3905, 2008).", "A real order can be non-collinear, or repeat over a longer distance than any of the few arrangements that are calculated."], "ground_state": {"method": "r²SCAN", "program": "dft", "energy_above_hull_meV_per_atom": 70, "magnetic_order": "antiferromagnetic"}, "notes_on_the_results": {"notes": ["In this calculation it is a metal.", "All of one atom's couplings add up to: Eu +2.74 meV. In such a sum each counts as positive where it favours this order. The model fades them out between 7 and 14 Å, and each sum is of the faded ones, though the chief couplings are given whole. In the model, parallel spins lie 6.0 meV per spin above this order, with the structure held.", "Cooled in UppASD, the model ends in a spiral or canted state, 2.0 meV per spin below this order. That gain is 59.3% of the cooled state's energy. In that state the Eu–Eu pairs at 5.68 Å that are parallel in this order have a mean cosine of −0.50, and the Eu–Eu pairs at 5.71 Å that are opposed in this order have a mean cosine of −0.50.", "In a classical Monte Carlo (UppASD) the cooled state orders at 14 K, against 26 K in mean field. Since that state isn't the collinear order that was calculated, neither of its temperatures is given as a value. Couplings from small turns may not hold so far from the calculated order, so they suggest only that turning some spins would lower it.", "The remaining notes are on the crystal's structure and ground state.", "The crystal lies 70 meV per atom above another structure of this formula, one built by analogy with a form of EuIr₂P₂, in space group P3_221."]}, "run_times": {"this_property": ["r²SCAN+U single point (10 atoms, 100 k-points, spin-polarised, light settings): 14 s on 4 vCPUs (AMD EPYC).", "r²SCAN+U single point with exchange couplings (10 atoms, 576 k-points, spin-polarised): 7.5 min on 16 vCPUs (AMD EPYC).", "UppASD, classical Heisenberg Monte Carlo temperature scan with the model's ground state (2 spins and 142 couplings per cell, supercells of some thousands of spins): 29 s on 16 vCPUs (Intel Xeon).", "Together these used 2.1 vCPU-hours."]}}